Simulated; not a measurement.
{"series": "Knocking H off Si(111), with one H on each top Si atom, from atom 63", "what_changes": "the kick's angle from the normal, at one azimuth", "about": "These values are gathered from the members' own records, and the series may have further members that aren't given here. A pair of members is compared in the methods that have both. The methods disagree on it if two put it in opposite orders, each by more than any stated margin, and it's otherwise too close to tell if one is within that margin. Signs are counted likewise. A percentage is null where the mean size is within the margin. Agreement between methods doesn't show that they're right.", "quantities": [{"quantity": "the least kick that takes it off, in eV", "methods_and_checks": ["Molecular dynamics in r²SCAN in VASP, on few k-points, with each threshold found to within 3%. Where surfaces are compared, each has one site, chosen for its few bonds to the host, and beside a foreign atom if any is. It needn't be the easiest site. A group's atoms all get the same velocity, and the threshold for a recoil of just one of them could be quite different. A sample was searched again in other functionals. Three thresholds in r²SCAN were checked against electron-beam damage. A threshold's largest part is the energy to free an atom, which was checked by 24 elements' cohesive energies, without zero-point or spin–orbit terms. In r²SCAN those are a mean of 0.36 eV (6%) off, and the differences between elements 0.51 eV (25%), of which 94% have the right sign. The three thresholds meet the marks that were set beforehand, but those differences miss theirs, of 20%, so a comparison between elemental solids is rough."], "members": [{"member": "0°", "r²SCAN": 3.55}, {"member": "25°", "r²SCAN": 3.69}, {"member": "50°", "note": "After a weaker kick it comes back while moving fast sideways, and might then bounce off.", "r²SCAN": 4.68}]}, {"quantity": "the frozen removal energy, in eV", "methods_and_checks": ["In VASP, on few k-points. The energy to take the kicked atoms far away with every atom frozen, theirs and the slab's, as single points on the r²SCAN structure. The slab and the free atoms are each neutral, and each the lowest that a few starting spins led to. The other methods start from r²SCAN's electronic states, and only rVV10 has long-range dispersion. Nothing relaxes, so it's more than a desorption energy. It can't be measured."], "members": [{"member": "0°", "r²SCAN": 3.51, "r²SCAN+rVV10": 3.52, "PBEsol": 3.51, "RPBE": 3.36, "HSE06": 3.5}, {"member": "25°", "r²SCAN": 3.51, "r²SCAN+rVV10": 3.52, "PBEsol": 3.51, "RPBE": 3.36, "HSE06": 3.5}, {"member": "50°", "r²SCAN": 3.51, "r²SCAN+rVV10": 3.52, "PBEsol": 3.51, "RPBE": 3.36, "HSE06": 3.5}], "agreement": {"margin": 0.1, "all methods": {"on_each_member's_sign": {"agree": 3, "disagree": 0}, "on_each_pair's_order": {"agree": 0, "disagree": 0, "too_close_to_tell": 3}}, "r²SCAN+rVV10 against r²SCAN": {"on_each_member's_sign": {"agree": 3, "disagree": 0}, "on_each_pair's_order": {"agree": 0, "disagree": 0, "too_close_to_tell": 3}, "mean_difference": 0.01, "mean_absolute_difference_as_percent_of_the_mean_size": 0.3, "mean_absolute_difference_in_changes_between_members_as_percent_of_their_mean_size": null}, "PBEsol against r²SCAN": {"on_each_member's_sign": {"agree": 3, "disagree": 0}, "on_each_pair's_order": {"agree": 0, "disagree": 0, "too_close_to_tell": 3}, "mean_difference": 0.0, "mean_absolute_difference_as_percent_of_the_mean_size": 0.0, "mean_absolute_difference_in_changes_between_members_as_percent_of_their_mean_size": null}, "RPBE against r²SCAN": {"on_each_member's_sign": {"agree": 3, "disagree": 0}, "on_each_pair's_order": {"agree": 0, "disagree": 0, "too_close_to_tell": 3}, "mean_difference": -0.15, "mean_absolute_difference_as_percent_of_the_mean_size": 4.3, "mean_absolute_difference_in_changes_between_members_as_percent_of_their_mean_size": null}, "HSE06 against r²SCAN": {"on_each_member's_sign": {"agree": 3, "disagree": 0}, "on_each_pair's_order": {"agree": 0, "disagree": 0, "too_close_to_tell": 3}, "mean_difference": -0.01, "mean_absolute_difference_as_percent_of_the_mean_size": 0.3, "mean_absolute_difference_in_changes_between_members_as_percent_of_their_mean_size": null}}}]}